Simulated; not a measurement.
{"formula": "Sr3P14", "space_group": "P2_1/c", "property": "point defect", "of": {"defect": "P vacancy", "site": ["P", "4e", 0.2526, 0.0021, 0.684]}, "method": {"name": "r²SCAN supercell at one k-point, searched from several starting structures in PBEsol, corrected for its size, and set against HSE06's band edges", "program": "VASP 6.6.1, with our DFT code for the band edges and the permittivity, and pydefect 0.10.1 for the correction", "known_error": "This sort of defect wasn't checked systematically, but donors' levels deeper than 0.1 eV were 0.4 eV from measured ones on average, and anion vacancies' 0.6 eV; formation energies were 0.5 eV off for Schottky and Frenkel pairs, nearly all in halides, and a like calculation of neutral oxygen vacancies was 0.8 eV off."}, "notes": ["Each charge's spin was chosen at a k-point that splits degenerate levels, and in PBEsol unless another came close there, so a higher one may be the true one. Only the nearest neighbours are listed, so longer bonds may be left out.", "The remaining notes are on the crystal's structure and ground state.", "The gap in r²SCAN is typically 20 to 30% too narrow, by our tests."], "caution": "Some of these results are doubtful; see the notes after them.", "values": {"stable_charges": null, "transition_levels": null, "formation_energy_with_fermi_level_at_valence_band_top_eV": null, "formation_energy_with_fermi_level_in_mid_gap_eV": null}, "structure": {"cell": {"a": 6.386, "b": 12.804, "c": 11.782, "beta": 122.72}, "sites": [["Sr", "2a", 0, 0, 0], ["Sr", "4e", 0.1954, 0.1578, 0.3872], ["P", "4e", 0.0273, 0.1472, 0.6461], ["P", "4e", 0.2454, 0.2273, 0.1376], ["P", "4e", 0.2526, 0.0021, 0.684], ["P", "4e", 0.2792, 0.0822, 0.859], ["P", "4e", 0.3796, 0.7079, 0.7287], ["P", "4e", 0.3888, 0.6758, 0.5485], ["P", "4e", 0.4266, 0.5516, 0.8186]], "relaxed_in": "r²SCAN", "starting_structure": "a calculated one from the Materials Project"}, "ground_state": {"method": "r²SCAN", "program": "our DFT code", "energy_above_hull_meV_per_atom": 3, "magnetic_order": "none"}, "notes_on_the_results": {"notes": ["Charges from +3 to −3 were calculated, in a supercell of 68 atoms whose images lie 11.8 Å apart. There, at one mean-value k-point, away from Γ, VASP relaxed 21 defect structures with PBEsol, and then, with r²SCAN, the best at each charge that the defect held. A relaxation stops, often at its first step in the second functional, once it is predicted to gain under 4 meV more in the first or 8 meV in the second, and that gain is counted. One that runs out of steps may have up to 50 meV left. The size correction (after Kumagai and Oba) uses a static permittivity of 12.0 to 15.0 by axis. Of three sites it is on the one that is lowest at a charge of +1, by 0.11 and 0.13 eV in PBEsol. Its other charges were started only there, and on another site its levels may differ. Of the seven sites that P has, only three were calculated.", "The band edges are HSE06's, by our DFT code, 2.5 eV apart. Aligned by the mean electrostatic potential, HSE06's valence-band top lies 0.29 eV below r²SCAN's, and its conduction-band bottom 0.16 eV above r²SCAN's, whose gap is 2.10 eV with the supercell's settings. Unless it is said below, a deep level stays put while those edges move, so its depth changes by that edge's shift.", "The defect's levels aren't settled, since at a charge of +3 the whole cell rearranged. Started from the same rearrangement, the perfect supercell gains nothing that matters in PBEsol, so the rearrangement is the defect's own, and reaches too far for this cell.", "The study goes on without counting those runs of the defect, so none of the numbers below is settled. That leaves no calculated state at a charge of +3, though one there may be stable. It may lie far lower, so any formation energy below may be far too high, and any charge beyond those that were calculated is a guess. As the Fermi level rises through the gap, the defect's charge goes from +1 to 0, then −1, then −2, then −3. (+1/0) lies 1.45 eV above the valence-band top and 1.09 eV below the conduction-band bottom. (0/−1) lies 1.64 eV above the valence-band top and 0.90 eV below the conduction-band bottom. (−1/−2) lies 1.85 eV above the valence-band top and 0.70 eV below the conduction-band bottom. (−2/−3) lies 2.12 eV above the valence-band top and 0.42 eV below the conduction-band bottom.", "At a charge of +1, one P atom nearby moves 1.0 Å away from the site, and then has 2 P at 2.19 Å. At a charge of 0, with one unpaired electron and 62% of the atoms' spin on two P, one P atom nearby moves 1.0 Å away from the site, and then has 2 P at 2.16 to 2.22 Å. At a charge of −1, its 3 nearest P (at first 2.16 to 2.24 Å away) move by up to 0.2 Å outwards and 0.1 Å inwards. At a charge of −2, with one unpaired electron and 75% of the atoms' spin on four P, one Sr atom nearby moves 1.7 Å towards the site, and then has 8 P at 3.16 to 3.35 Å. At a charge of −3, one Sr atom nearby moves 1.8 Å towards the site, and then has 8 P at 3.04 to 3.39 Å.", "Formation energy, not settled: 1.66 eV with the Fermi level in mid-gap (0.39 eV at the valence-band top and −0.17 eV at the conduction-band bottom), under the conditions of growth that favour the defect most, with a chemical potential, counted from the element at 0 K, of −0.07 eV for P, in equilibrium with solid SrP₇ (structure by analogy) and solid SrP₃ from the Materials Project. Where the energy is below zero, the defect would form until it had moved the Fermi level. These energies put the crystal 3 meV per atom above its competing phases of other formulas, which is within the functional's error, so it is taken as level with them, which narrows the chemical potentials' range or fixes them.", "At a charge of 0 the defect can capture a hole from the valence-band top, which frees 1.45 eV. Its luminescence isn't settled, since its levels aren't, so these numbers are only for information. The atoms then move, by 5.0 amu^½ Å in mass-weighted distance, and give 0.36 eV to phonons, so the emission peaks at 1.09 eV. Of that relaxation, 0.09 eV is the correction for the cell's size, mostly for the ions' polarisation beyond it. The motion and its forces are only those within the cell. By the forces that set off that motion, the phonons' mean energy is 27 meV, and so the Huang–Rhys factor is 13. That makes the band 0.23 eV wide at half its height in the cold, and 0.34 eV at 300 K. The two states' parabolas cross 0.82 eV up, which is the classical barrier to capture without light. Any error in HSE06's gap passes into these energies.", "At a charge of +3 at least one starting structure didn't settle, or rearranged the whole cell, and is left out. The spin isn't settled, since with two unpaired electrons the charge of −1 lies only about 0.13 eV higher than with none.", "These further numbers aren't settled. A state at a charge of +3 isn't counted, since the whole cell rearranged. If it is counted, then by r²SCAN's own states, at +3, +2, +1, 0, −1, −2 and −3, (+3/+1) lies 0.24 eV above the valence-band top."]}, "run_times": {"this_property": ["Our DFT code, r²SCAN single point (34 atoms, 12 k-points): 18 s on 4 vCPUs (AMD EPYC).", "Our DFT code, HSE06 single point with band energies (34 atoms, 12 k-points, bands at 6 k-points): 5.8 min on 32 vCPUs (AMD EPYC).", "Our DFT code, r²SCAN single point with band energies (34 atoms, 45 k-points, bands at 4 k-points): 15 s on 16 vCPUs (AMD EPYC).", "Our DFT code, r²SCAN DFPT Γ-point phonons, permittivity and Born charges with their ground state (34 atoms, 24 k-points, further k-points of its own for the field's response): 5.3 min on 16 vCPUs (Intel Xeon).", "pydefect, finite-size charge corrections, 27 runs: 2 to 3 s each on 4 vCPUs, summing to 64 s.", "Its runs, timed or not, include those on the perfect crystal, and any on an element, but not those behind its hull of competing phases."]}}